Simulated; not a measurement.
{"formula": "CdP2", "space_group": "Pna2_1", "property": "point defect", "of": {"defect": "S on P's site", "site": ["P", "4a", 0.0065, 0.726, 0.1489]}, "method": {"name": "r²SCAN supercell at one k-point, searched from several starting structures in PBEsol, corrected for its size, and set against HSE06's band edges", "program": "VASP 6.6.1, with our DFT code for the band edges and the permittivity, and pydefect 0.10.1 for the correction", "known_error": "Twenty donors' levels were 0.15 eV from measured ones on average, but the seven deeper than 0.1 eV were 0.4 off and the worst 1.4; formation energies were 0.5 eV off for Schottky and Frenkel pairs, nearly all in halides, and a like calculation of neutral oxygen vacancies was 0.8 eV off."}, "notes": ["Charges from +1 to −1 were calculated, in a supercell of 48 atoms whose images lie 10.9 Å apart. There, at one mean-value k-point, away from Γ, VASP relaxed eleven defect structures with PBEsol, and then, with r²SCAN, the best at each charge that the defect held. A relaxation stops, often at its first step in the second functional, once it is predicted to gain under 4 meV more in the first or 8 meV in the second, and that gain is counted. One that runs out of steps may have up to 50 meV left. The size correction (after Kumagai and Oba) uses a static permittivity of 10.4 to 11.0 by axis. Of two sites it is on the one that is lowest at a charge of +1, by 0.11 eV in PBEsol. Its other charges were started only there, and on another site its levels may differ.", "The remaining notes are on the crystal's structure and ground state.", "The gap in r²SCAN is typically 20 to 30% too narrow, by our tests."], "caution": "Some of these results are doubtful; see the notes after them.", "values": {"host_band_gap_eV": 2.11, "stable_charges": [1, 0, -1], "transition_levels": [{"charges": "+1/0", "above_valence_band_eV": 1.41, "below_conduction_band_eV": 0.7}, {"charges": "0/-1", "above_valence_band_eV": 1.48, "below_conduction_band_eV": 0.63}], "formation_energy_with_fermi_level_at_valence_band_top_eV": {"+1": 0.41, "0": 1.82, "-1": 3.3}, "formation_energy_with_fermi_level_in_mid_gap_eV": 1.46, "growth_for_these_energies": {"favours_the_defect": "most", "chemical_potentials_from_elements_at_0_K_eV": {"S": -1.11, "P": -0.05}, "in_equilibrium_with": ["solid CdP₄ from the Materials Project", "solid CdS from the Materials Project"]}, "unpaired_electrons": {"+1": 0, "0": 1, "-1": 0}, "capture_of_a_carrier": {"charge_before": 0, "captures": "hole", "zero_phonon_line_eV": 1.41, "relaxation_energy_eV": 0.5, "mean_phonon_energy_meV": 22, "huang_rhys_factor": 22.9, "classical_barrier_to_nonradiative_capture_eV": 0.42, "emission_peak_if_radiative_eV": 0.91, "emission_width_at_300_K_eV": 0.39}}, "structure": {"cell": {"a": 9.931, "b": 5.434, "c": 5.202}, "sites": [["Cd", "4a", 0.1522, 0.1009, 0], ["P", "4a", 0.0065, 0.726, 0.1489], ["P", "4a", 0.12, 0.4409, 0.3456]], "relaxed_in": "r²SCAN", "starting_structure": "a measured one from the Crystallography Open Database"}, "ground_state": {"method": "r²SCAN", "program": "our DFT code", "energy_above_hull_meV_per_atom": 0, "magnetic_order": "none"}, "notes_on_the_results": {"notes": ["Aligned by the mean electrostatic potential, HSE06's valence-band top lies 0.28 eV below r²SCAN's, and its conduction-band bottom 0.20 eV above r²SCAN's, whose gap is 1.64 eV with the supercell's settings. Unless it is said below, a deep level stays put while those edges move, so its depth changes by that edge's shift.", "At a charge of +1, it has 2 P at 2.15 to 2.20 Å, where P had 2 P at 2.17 to 2.21 Å and 2 Cd at 2.59 to 2.62 Å. At a charge of 0, with one unpaired electron and 73% of the atoms' spin on one P and one S, it has 1 P at 2.11 Å and 2 Cd at 2.63 to 2.67 Å, where P had 2 P at 2.17 to 2.21 Å and 2 Cd at 2.59 to 2.62 Å. At a charge of −1, it has 1 P at 2.11 Å and 2 Cd at 2.59 to 2.64 Å, where P had 2 P at 2.17 to 2.21 Å and 2 Cd at 2.59 to 2.62 Å, and one P atom has moved 1.4 Å away from the defect's site.", "At a charge of 0 the defect can capture a hole from the valence-band top, which frees 1.41 eV. The atoms then move, by 4.1 amu^½ Å in mass-weighted distance, and give 0.50 eV to phonons, so the emission peaks at 0.91 eV. By the forces that set off that motion, the phonons' mean energy is 22 meV, and so the Huang–Rhys factor is 23. That makes the band 0.24 eV wide at half its height in the cold, and 0.39 eV at 300 K. The two states' parabolas cross 0.42 eV up, which is the classical barrier to capture without light. Any error in HSE06's gap passes into these energies. Stiff modes rule the phonons' mean energy, so the Huang–Rhys factor is a lower bound. In our tests in GaN, this method's emission peaks were 0.15 to 0.9 eV too low.", "The charge 0 is stable by only 0.04 eV, which is within this method's error, so it may not be stable at all. Only the nearest neighbours are listed, so longer bonds may be left out.", "Another form of this crystal is 1 meV per atom lower, so this one may be unstable to a distortion that this supercell can't hold."]}, "run_times": {"this_property": ["Our DFT code, r²SCAN single point (12 atoms, 36 k-points): 11 s on 4 vCPUs (AMD EPYC).", "Our DFT code, HSE06 single point with band energies (12 atoms, 54 k-points, bands at 8 k-points): 2.1 min on 16 vCPUs (AMD EPYC).", "Our DFT code, r²SCAN single point with band energies (12 atoms, 64 k-points, bands at 4 k-points): 14 s on 4 vCPUs (AMD EPYC).", "Our DFT code, r²SCAN DFPT Γ-point phonons, permittivity and Born charges with their ground state (12 atoms, 75 k-points, 75-point k-mesh for the density and further k-points of its own for the field's response): 48 s on 16 vCPUs (AMD EPYC).", "pydefect, finite-size charge corrections, 12 runs: 2 s each on 4 vCPUs (AMD EPYC), summing to 24 s.", "Its runs, timed or not, include those on the perfect crystal, and any on an element, but not those behind its hull of competing phases."]}}